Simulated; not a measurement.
{"formula": "Pt15AlSn4", "space_group": "P4/mmm", "property": "optical response and colour of a metal", "method": {"name": "r²SCAN", "program": "dft", "known_error": "In our tests on 21 metals, its reflectance near 633 nm missed the measured one by 4 percentage points in the median, but by 19 to 28 in copper, TiN and AuAl₂, and in an earlier test by 38 in VN."}, "notes": ["The spectrum is that of independent particles, without local fields or spin–orbit coupling. The free electrons' damping isn't calculated, but taken as 0.1 eV. The transitions between bands are smeared by 0.1 eV, and their lifetimes, which would smooth peaks and dips, are left out.", "A reflectance is a flat surface's at normal incidence, and the colour is that of its mirror reflection in daylight. They and ε are means over polarisations. The film is free-standing and has that mean ε, and the sunlight is AM1.5G. The sphere is far smaller than the wavelength, and a value for a range is a mean over photon energy.", "The lowest plasmon is taken as the first energy at which ε₁ rises through zero with an ε₂ under 2, or under 5 if that zero is sharp. The strongest peak of energy loss can lie far higher. Over 8 eV ε₁ often grazes zero, so the plasmon can be many eV wide, and another zero could have counted. Its energy hasn't been tested against measurement."], "values": {"unscreened_plasma_energy_of_free_electrons_eV": 2.01, "least_unscreened_plasma_energy_over_polarisations_eV": 1.15, "polarisation_of_plasmon_and_onset": "across c", "lowest_plasmon_eV": 22.52, "interband_onset_eV": null, "reflectance_percent": {"450 nm": 61, "550 nm": 63, "633 nm": 62, "650 nm": 61}, "permittivity_at_633_nm": {"ε1": 15, "ε2": 44}, "interband_ε2": {"0.5 eV": 15, "0.75 eV": 13, "1 eV": 21, "1.25 eV": 30, "1.5 eV": 34, "2 eV": 44, "3 eV": 17, "5 eV": 8.1}, "colour_CIELAB": {"L*": 83, "a*": -2, "b*": 2, "C*": 3}, "sunlight_absorbed_by_an_opaque_piece_percent": 42, "daylight_through_a_10_nm_film_percent": 10, "width_of_hyperbolic_range_eV": 0.0, "absorption_of_a_small_sphere_in_water_um2_per_um3": {"400 to 700 nm": 9.6, "700 to 1350 nm": 2.1}, "mean_interband_ε2_from_800_to_2500_nm": 22}, "structure": {"cell": {"a": 3.996, "c": 20.022}, "sites": [["Pt", "1a", 0, 0, 0], ["Pt", "2e", 0, 0.5, 0.5], ["Pt", "2g", 0, 0, 0.1962], ["Pt", "2g", 0, 0, 0.3987], ["Pt", "4i", 0, 0.5, 0.0934], ["Pt", "4i", 0, 0.5, 0.2971], ["Al", "1c", 0.5, 0.5, 0], ["Sn", "2h", 0.5, 0.5, 0.1943], ["Sn", "2h", 0.5, 0.5, 0.3982]], "relaxed_in": "r²SCAN", "starting_structure": "a guess, made by putting other elements into a known structure and scaling its cell"}, "ground_state": {"method": "r²SCAN", "program": "dft", "energy_above_hull_meV_per_atom": 0, "magnetic_order": "none"}, "notes_on_the_results": {"notes": ["The free electrons' plasma energy is 2.01 eV (2.3 across c and 1.2 along c). The plasmon is given for light polarised across c, where the crystal conducts best. That polarisation's ε₁ first rises through zero at 0.38 eV, but with an ε₂ of 27 that is too damped to count as a plasmon. The lowest zero that is sharp, or has little loss, is the plasmon at 22.52 eV.", "Up to 8 eV, the mean ε₂ of the transitions between bands has local peaks of 44 at 2.0 eV and 8.2 at 6.5 eV. For light polarised across c, the ε₂ of the transitions between bands is already over 1 at 0.3 eV, the lowest energy that is looked at, so no onset is given. A clear window, in which it stays under 1 just above the plasmon, is looked for only where the plasmon lies under 5 eV.", "The absorption of a small sphere of it in water has no strong, clear peak between 0.5 and 5 eV, but rises to 58 μm² per μm³ by 5 eV. The sphere's plasmon needs ε₁ near −3.5 and a small ε₂.", "From 5.40 eV to 5.60 eV, ε₁ is negative for one polarisation and positive for another, and that is the widest of several such stretches. But to count as hyperbolic it has to be larger in size than ε₂ in both, and no such range is 0.05 eV wide. Within that stretch it comes nearest at 5.53 eV, where ε is −0.24 + 6.9i across c and 0.25 + 7.0i along c.", "The remaining notes are on the crystal's structure and ground state.", "Spin–orbit coupling takes the ground state's density of states at the Fermi level from 0.31 to 0.39 per eV per atom."]}, "run_times": {"this_property": ["r²SCAN single point with independent-particle optics (20 atoms, 256 k-points, 128-point k-mesh for the optics, 340 bands, k·p interpolation between the k-points): 2.0 min on 16 vCPUs (Intel Xeon)."]}}